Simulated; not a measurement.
{"formula": "Fe15O16", "space_group": "P1", "property": "electric field gradients and quadrupole couplings", "method": {"name": "r²SCAN+U (U = 2.5 eV on Fe)", "program": "dft", "known_error": "In our tests on 74 crystals, none a known magnet or with a U, 83 quadrupole couplings lay typically 10% from the measured ones, but small ones can be far off, and in four salts with nearly degenerate d orbitals Fe's Mössbauer splittings were mostly 1.6 to 3 times too large."}, "notes": ["The gradients are for atoms at rest. Vzz is the tensor's principal value of largest size. A coupling is the size of eQVzz/h, for the isotope's tabulated quadrupole moment Q (Stone, IAEA, INDC(NDS)-0833, 2021). A site's number counts its element's sites in the structure's order.", "The gradients are those of the magnetic state, whose order, uneven filling of the orbitals or slight distortion can give a site a gradient or an asymmetry that the structure's symmetry forbids. Where it makes a site's atoms differ, the largest is given. An NQR line leaves out the hyperfine field of that order, which would split it.", "The remaining notes are on the crystal's structure and ground state.", "In our tests on oxides, the gap in r²SCAN with a U missed measured ones by 0.5 eV on average, and was about as often too wide as too narrow.", "r²SCAN+U can choose the wrong magnetic order, or give one to a crystal that really has none."], "caution": "Some of these results are doubtful; see the notes after them.", "structure": {"cell": {"a": 6.204, "b": 6.201, "c": 8.584, "alpha": 89.84, "beta": 90.15, "gamma": 90.98}, "sites": [["Fe", "1a", 0, 0, 0], ["Fe", "1a", -0.0027, 0.4989, 0.0013], ["Fe", "1a", 0.0027, 0.4975, 0.4934], ["Fe", "1a", 0.0101, 0.995, 0.5019], ["Fe", "1a", 0.1758, 0.2637, 0.7639], ["Fe", "1a", 0.2615, 0.7566, 0.7471], ["Fe", "1a", 0.2622, 0.7615, 0.2438], ["Fe", "1a", 0.2614, 0.2477, 0.2522], ["Fe", "1a", 0.4936, 0.5834, 0.4867], ["Fe", "1a", 0.5067, 0.4952, 0.9919], ["Fe", "1a", 0.5118, 0.009, -0.0087], ["Fe", "1a", 0.533, 0.2203, 0.6229], ["Fe", "1a", 0.7463, 0.2439, 0.2535], ["Fe", "1a", 0.7552, 0.7571, 0.2426], ["Fe", "1a", 0.7636, 0.748, 0.7479], ["O", "1a", 0.0168, 0.0125, 0.2398], ["O", "1a", 0.0088, 0.5308, 0.7331], ["O", "1a", 0.0164, 0.99, 0.7603], ["O", "1a", 0.0205, 0.5073, 0.261], ["O", "1a", 0.2203, 0.7444, 0.4957], ["O", "1a", 0.2557, 0.7163, -0.0049], ["O", "1a", 0.2456, 0.2618, 0.518], ["O", "1a", 0.2565, 0.2484, 0.9862], ["O", "1a", 0.4964, 0.9917, 0.2256], ["O", "1a", 0.5083, 0.498, 0.7269], ["O", "1a", 0.4947, 0.4898, 0.2634], ["O", "1a", 0.5207, 0.9688, 0.7533], ["O", "1a", 0.7556, 0.7491, 0.0048], ["O", "1a", 0.7551, 0.2767, 0.0191], ["O", "1a", 0.7781, 0.7253, 0.4843], ["O", "1a", 0.7879, 0.2406, 0.4915]], "relaxed_in": "r²SCAN+U (U = 2.5 eV on Fe)", "starting_structure": "a calculated one from the Materials Project"}, "values": {"sites": {"Fe1": {"Vzz_1e21_V_per_m2": 13.9, "asymmetry": 0.47}, "Fe2": {"Vzz_1e21_V_per_m2": 12.2, "asymmetry": 0.29}, "Fe3": {"Vzz_1e21_V_per_m2": 2.02, "asymmetry": 0.68}, "Fe4": {"Vzz_1e21_V_per_m2": 15.1, "asymmetry": 0.04}, "Fe5": {"Vzz_1e21_V_per_m2": -7.59, "asymmetry": 0.37}, "Fe6": {"Vzz_1e21_V_per_m2": 16.6, "asymmetry": 0.05}, "Fe7": {"Vzz_1e21_V_per_m2": 15.3, "asymmetry": 0.17}, "Fe8": {"Vzz_1e21_V_per_m2": 14.3, "asymmetry": 0.36}, "Fe9": {"Vzz_1e21_V_per_m2": -8.75, "asymmetry": 0.26}, "Fe10": {"Vzz_1e21_V_per_m2": 14.6, "asymmetry": 0.39}, "Fe11": {"Vzz_1e21_V_per_m2": 12.9, "asymmetry": 0.31}, "Fe12": {"Vzz_1e21_V_per_m2": 8.76, "asymmetry": 0.42}, "Fe13": {"Vzz_1e21_V_per_m2": 13.3, "asymmetry": 0.21}, "Fe14": {"Vzz_1e21_V_per_m2": 14.3, "asymmetry": 0.16}, "Fe15": {"Vzz_1e21_V_per_m2": 15.5, "asymmetry": 0.18}, "O1": {"Vzz_1e21_V_per_m2": -0.83, "asymmetry": 0.45, "Vzz_axis": "at 89° to its shortest bond (to Fe)", "isotope": "17O", "quadrupole_coupling_size_MHz": 0.515, "highest_NQR_line_MHz": 0.149}, "O2": {"Vzz_1e21_V_per_m2": -3.27, "asymmetry": 0.17, "Vzz_axis": "at 78° to its shortest bond (to Fe)", "isotope": "17O", "quadrupole_coupling_size_MHz": 2.02, "highest_NQR_line_MHz": 0.604}, "O3": {"Vzz_1e21_V_per_m2": -2.14, "asymmetry": 0.67, "Vzz_axis": "towards a neighbouring Fe", "isotope": "17O", "quadrupole_coupling_size_MHz": 1.32, "highest_NQR_line_MHz": 0.37}, "O4": {"Vzz_1e21_V_per_m2": 1.85, "asymmetry": 0.07, "Vzz_axis": "at 13° to its shortest bond (to Fe)", "isotope": "17O", "quadrupole_coupling_size_MHz": 1.14, "highest_NQR_line_MHz": 0.343}, "O5": {"Vzz_1e21_V_per_m2": 1.13, "asymmetry": 0.9, "Vzz_axis": "towards a neighbouring Fe", "isotope": "17O", "quadrupole_coupling_size_MHz": 0.702, "highest_NQR_line_MHz": 0.189}, "O6": {"Vzz_1e21_V_per_m2": 0.96, "asymmetry": 0.96, "Vzz_axis": "at 49° to its shortest bond (to Fe)", "isotope": "17O", "quadrupole_coupling_size_MHz": 0.593, "highest_NQR_line_MHz": 0.158}, "O7": {"Vzz_1e21_V_per_m2": 2.68, "asymmetry": 0.56, "Vzz_axis": "towards a neighbouring Fe", "isotope": "17O", "quadrupole_coupling_size_MHz": 1.66, "highest_NQR_line_MHz": 0.471}, "O8": {"Vzz_1e21_V_per_m2": 0.92, "asymmetry": 0.64, "Vzz_axis": "at 21° to its shortest bond (to Fe)", "isotope": "17O", "quadrupole_coupling_size_MHz": 0.572, "highest_NQR_line_MHz": 0.161}, "O9": {"Vzz_1e21_V_per_m2": -1.9, "asymmetry": 0.22, "Vzz_axis": "along c (towards a neighbouring Fe)", "isotope": "17O", "quadrupole_coupling_size_MHz": 1.18, "highest_NQR_line_MHz": 0.35}, "O10": {"Vzz_1e21_V_per_m2": 2.58, "asymmetry": 0.85, "Vzz_axis": "towards a neighbouring Fe", "isotope": "17O", "quadrupole_coupling_size_MHz": 1.6, "highest_NQR_line_MHz": 0.432}, "O11": {"Vzz_1e21_V_per_m2": 1.04, "asymmetry": 0.57, "Vzz_axis": "at 25° to its shortest bond (to Fe)", "isotope": "17O", "quadrupole_coupling_size_MHz": 0.644, "highest_NQR_line_MHz": 0.183}, "O12": {"Vzz_1e21_V_per_m2": 2.48, "asymmetry": 0.2, "Vzz_axis": "towards a neighbouring Fe", "isotope": "17O", "quadrupole_coupling_size_MHz": 1.54, "highest_NQR_line_MHz": 0.458}, "O13": {"Vzz_1e21_V_per_m2": -0.58, "asymmetry": 0.86, "Vzz_axis": "at 85° to its shortest bond (to Fe)", "isotope": "17O", "quadrupole_coupling_size_MHz": 0.359, "highest_NQR_line_MHz": 0.097}, "O14": {"Vzz_1e21_V_per_m2": -1.8, "asymmetry": 0.28, "Vzz_axis": "at 12° to its shortest bond (to Fe)", "isotope": "17O", "quadrupole_coupling_size_MHz": 1.12, "highest_NQR_line_MHz": 0.33}, "O15": {"Vzz_1e21_V_per_m2": 0.91, "asymmetry": 0.64, "Vzz_axis": "at 21° to its shortest bond (to Fe)", "isotope": "17O", "quadrupole_coupling_size_MHz": 0.563, "highest_NQR_line_MHz": 0.158}, "O16": {"Vzz_1e21_V_per_m2": 2.61, "asymmetry": 0.31, "Vzz_axis": "towards a neighbouring Fe", "isotope": "17O", "quadrupole_coupling_size_MHz": 1.61, "highest_NQR_line_MHz": 0.475}}}, "ground_state": {"method": "r²SCAN+U", "program": "dft", "energy_above_hull_meV_per_atom": 59, "magnetic_order": "ferrimagnetic"}, "notes_on_the_results": {"notes": ["By Löwdin's projections, O16's p orbital along the axis of Vzz holds 1.71 electrons, and the two across it 1.77 each on average; O2's p orbital along the axis of Vzz holds 1.80 electrons, and the two across it 1.73 each on average; O7's p orbital along the axis of Vzz holds 1.71 electrons, and the two across it 1.77 each on average. These counts move charge from anions to cations, so they compare only between sites with like neighbours, and to about 0.03 electron. In our tests an imbalance of under 0.2 electron followed the gradient poorly.", "Where the asymmetry is near 1, Vzz's sign and axis say little.", "The remaining notes are on the crystal's structure and ground state.", "Started from a learned potential's guess instead, DFT relaxes the crystal into another form, with space group P-1 and 10.46 Å³ per atom, which is 25 meV per atom lower, and which the energy above the hull doesn't count.", "The lowest calculated mixture of competing phases rests on the fitted energy of Fe, with which that metal's compounds are usually off by 0.1 eV for each of its atoms, and seldom by over 0.3. Alloys and other metal-rich compounds of Fe are left out in r²SCAN+U, and one of them might lower the mixture.", "The electrons with a U may settle in several states, and this is the lowest that a search found in this cell."]}, "run_times": {"this_property": ["r²SCAN+U single point with electric field gradients (31 atoms, 108 k-points, spin-polarised): 4.1 min on 16 vCPUs (AMD EPYC).", "r²SCAN+U single point (31 atoms, 108 k-points, spin-polarised): 4.6 min on 16 vCPUs (AMD EPYC).", "Together these used 2.3 vCPU-hours."]}}